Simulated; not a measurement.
{"formula": "Mg2VN3", "space_group": "Cmc2_1", "property": "point defect", "of": {"defect": "N vacancy", "site": ["N", "8b", 0.1484, 0.1839, 0.5824]}, "method": {"name": "HSE06 supercell at one k-point, with the atoms held where r²SCAN left them after a search in PBEsol, and corrected for its size", "program": "VASP 6.6.1, with our DFT code for the band gap and the permittivities, and pydefect 0.10.1 for the correction", "known_error": "Seven anion vacancies' levels were 0.5 eV from measured ones on average."}, "notes": ["Charges from +3 to −1 were calculated, in a supercell of 72 atoms whose images lie 9.8 Å apart. There, at one mean-value k-point, away from Γ, VASP relaxed eleven defect structures with PBEsol, and then, with r²SCAN, the best at each charge that the defect held. A relaxation stops, often at its first step in the second functional, once it is predicted to gain under 4 meV more in the first or 8 meV in the second, and that gain is counted. One that runs out of steps may have up to 50 meV left. The size correction (after Kumagai and Oba) uses a static permittivity of 10.4 to 14.4 by axis. Of two sites it is on the one that is lowest at a charge of +3, by 0.79 eV in PBEsol. Its other charges were started only there, and on another site its levels may differ.", "The remaining notes are on the crystal's structure and ground state.", "The gap in r²SCAN is typically 20 to 30% too narrow, by our tests."], "caution": "Some of these results are doubtful; see the notes after them.", "values": {"host_band_gap_eV": 3.06, "stable_charges": [2, 1, 0], "further_charges_may_be_stable": true, "transition_levels": [{"charges": "+2/+1", "above_valence_band_eV": 0.98, "below_conduction_band_eV": 2.08}, {"charges": "+1/0", "above_valence_band_eV": 2.18, "below_conduction_band_eV": 0.88}]}, "structure": {"cell": {"a": 9.849, "b": 5.788, "c": 5.05}, "sites": [["Mg", "8b", 0.1648, 0.1661, 0], ["V", "4a", 0, 0.3361, 0.4943], ["N", "4a", 0, 0.3641, 0.1296], ["N", "8b", 0.1484, 0.1839, 0.5824]], "relaxed_in": "r²SCAN", "starting_structure": "a calculated one from the Materials Project"}, "ground_state": {"method": "r²SCAN", "program": "our DFT code", "energy_above_hull_meV_per_atom": 0, "magnetic_order": "none"}, "notes_on_the_results": {"notes": ["VASP then ran HSE06 on four of the defect's structures and on the perfect cell, with the atoms held. Those are the states that were stable in r²SCAN or might become so, and the hybrid hasn't tested any other charge. The valence-band top is the perfect cell's highest level, moved by r²SCAN's step from its k-point to the true top, and the gap of 3.1 eV is HSE06's by our DFT code.", "As the Fermi level rises through the gap, the defect's charge seems to go from +2 to +1, then 0. (+2/+1) lies 0.98 eV above the valence-band top and 2.08 eV below the conduction-band bottom. (+1/0) lies 2.18 eV above the valence-band top and 0.88 eV below the conduction-band bottom. No negative state was found to be stable in the gap.", "Counting from the valence-band top, the study from r²SCAN's energies, in the same gap, has (+2/+1) at 0.99 eV; (+1/0) at 2.32 eV.", "At a charge of +2, with one unpaired electron and 73% of the atoms' spin on one V, its nearest V (at first 1.76 Å away) moves about 0.1 Å outwards, and its 3 nearest Mg (at first 2.07 to 2.12 Å away) move by 0.2 to 0.5 Å outwards. At a charge of +1, its nearest V (at first 1.76 Å away) moves about 0.1 Å outwards, and its 3 nearest Mg (at first 2.07 to 2.12 Å away) move about 0.1 Å outwards. At a charge of 0, with one unpaired electron and 79% of the atoms' spin on one V, its nearest V (at first 1.76 Å away) moves about 0.05 Å outwards, and its 3 nearest Mg (at first 2.07 to 2.12 Å away) move about 0.05 Å outwards.", "At a charge of 0, HSE06 leaves a force of 0.9 eV/Å, net of any in the perfect cell, on an atom, so that state might gain up to some tenths of an eV by relaxing.", "The study in r²SCAN has these doubts, which the hybrid hasn't tested. A separate search, for the crystal's doping limits, found this defect lower, with a formation energy at the valence-band top of 4.61 eV at a charge of −1, though perhaps on another site. So a stable charge or a level may be missing or wrong here.", "HSE06 often makes so wide a gap too narrow, by a few tenths of an eV or, in the widest, by over 2 eV, so levels may lie further from one edge or both than is given, and one just inside the true gap may be missed."]}, "run_times": {"this_property": ["Our DFT code, r²SCAN single point (12 atoms, 72 k-points): 5 s on 4 vCPUs (Intel Xeon 6975P-C).", "Our DFT code, HSE06 single point with band energies (12 atoms, 64 k-points, bands at 4 k-points): 47 s on 16 vCPUs (Intel Xeon).", "Our DFT code, r²SCAN single point with band energies (12 atoms, 126 k-points, bands at 4 k-points): 15 s on 4 vCPUs (Intel Xeon).", "Our DFT code, r²SCAN DFPT Γ-point phonons, permittivity and Born charges with their ground state (12 atoms, 96 k-points, further k-points of its own for the field's response): 87 s on 4 vCPUs (Intel Xeon Platinum 8175M).", "pydefect, finite-size charge corrections, 16 runs: 2 to 4 s each on 4 vCPUs, summing to 39 s.", "Its runs, timed or not, include those on the perfect crystal, and the semilocal search for the defect's structures."]}}